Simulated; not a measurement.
{"formula": "AgZnAsS3", "space_group": "Cc", "property": "Seebeck coefficient against doping and temperature", "of": {"carriers": "electrons"}, "method": {"name": "Boltzmann equation at a constant relaxation time, on r²SCAN's bands with spin–orbit coupling", "program": "The DFT code and BoltzTraP2 26.3.1", "known_error": "In our only tests with gaps over 1 eV in r²SCAN, on three oxides and TiCoSb, whose gaps reach 2.2 eV, it fell short of all 14 measured coefficients, typically by a third."}, "notes": ["BoltzTraP2 interpolated the bands from 308 k-points that symmetry leaves distinct, and misses further points near the edges by about 2 meV.", "Each mass is that of one parabolic band with as many electrons and the same conductivity or Seebeck coefficient.", "The values without an axis are for grains of all orientations side by side. In so low a symmetry the axes are the conductivity's principal ones, which are found anew at each doping and temperature.", "While one sign of carrier conducts, the coefficient depends on how the relaxation time changes with energy, and not on its length. The second set of values has scattering in proportion to the density of states, which in doped crystals missed measurements by more, nearly always falling short, and sometimes had the wrong sign.", "Doping only moves the Fermi level in the static crystal's bands, which is crude at 10²¹ per cm³. Phonon drag and polarons are left out, and whether the crystal can be so doped or so heated isn't calculated.", "The remaining notes are on the crystal's structure and ground state.", "r²SCAN puts Cu's and Ag's filled d levels too high, so such a compound's gap is typically 0.6 to 1.1 eV too narrow, and can close."], "values": {"net_doping_per_cm3": [1e+18, 1e+19, 1e+20, 1e+21], "seebeck_coefficient_microvolt_per_K": {"300 K": [-521, -332, -188, -81], "600 K": [-683, -486, -297, -132], "900 K": [-746, -548, -352, -168]}, "seebeck_coefficient_with_scattering_by_density_of_states_microvolt_per_K": {"300 K": [-395, -202, -45, -19], "600 K": [-537, -340, -156, -45], "900 K": [-624, -426, -234, -81]}, "seebeck_coefficient_by_axis_microvolt_per_K": {"best conducting": {"300 K": [-514, -325, -184, -83], "600 K": [-679, -482, -294, -132], "900 K": [-744, -546, -350, -167]}, "second": {"300 K": [-504, -315, -175, -81], "600 K": [-674, -477, -290, -131], "900 K": [-741, -543, -348, -165]}, "third": {"300 K": [-580, -387, -217, -80], "600 K": [-703, -505, -310, -135], "900 K": [-756, -558, -361, -173]}}, "conductivity_over_relaxation_time_1e18_per_ohm_m_s": {"300 K": [0.042, 0.41, 3.5, 26], "600 K": [0.028, 0.28, 2.7, 22], "900 K": [0.022, 0.22, 2.1, 18]}, "conductivity_over_relaxation_time_by_axis_1e18_per_ohm_m_s": {"best conducting": {"300 K": [0.06, 0.58, 4.8, 35], "600 K": [0.039, 0.39, 3.7, 29], "900 K": [0.029, 0.29, 2.8, 24]}, "second": {"300 K": [0.045, 0.43, 3.4, 24], "600 K": [0.027, 0.27, 2.6, 20], "900 K": [0.02, 0.2, 2.0, 16]}, "third": {"300 K": [0.021, 0.21, 2.3, 19], "600 K": [0.019, 0.19, 1.9, 16], "900 K": [0.016, 0.16, 1.5, 14]}}, "fermi_level_above_the_conduction_band_bottom_eV": {"300 K": [-0.08, -0.02, 0.06, 0.17], "600 K": [-0.25, -0.13, -0.01, 0.15], "900 K": [-0.46, -0.28, -0.1, 0.1]}, "conductivity_mass_in_electron_masses": {"300 K": [0.67, 0.69, 0.81, 1.1], "600 K": [0.99, 0.99, 1.0, 1.3], "900 K": [1.3, 1.3, 1.3, 1.6]}, "seebeck_mass_in_electron_masses": {"300 K": [1.2, 1.3, 1.9, 2.8], "600 K": [2.2, 2.2, 2.3, 2.6], "900 K": [2.4, 2.4, 2.4, 2.4]}, "highest_power_factor_over_relaxation_time_1e10_W_per_m_K2_s": {"300 K": 18, "600 K": 40, "900 K": 51}, "doping_at_that_power_factor_per_cm3": {"300 K": 7e+20, "600 K": 7e+20, "900 K": 9e+20}, "seebeck_coefficient_at_that_power_factor_microvolt_per_K": {"300 K": -99, "600 K": -156, "900 K": -176}, "with_a_coefficient_of_at_least_100_microvolt_per_K": {"highest_power_factor_over_relaxation_time_1e10_W_per_m_K2_s": {"300 K": 18}, "doping_at_that_power_factor_per_cm3": {"300 K": 6e+20}, "seebeck_coefficient_at_that_power_factor_microvolt_per_K": {"300 K": -101}}, "gap_of_these_bands_eV": 2.29}, "structure": {"cell": {"a": 6.578, "b": 11.089, "c": 7.619, "beta": 115.04}, "sites": [["Ag", "4a", 0, 0.0425, 0], ["Zn", "4a", 0.0293, 0.2865, 0.5298], ["As", "4a", 0.4974, 0.1364, 0.5012], ["S", "4a", 0.379, 0.3708, 0.1547], ["S", "4a", 0.423, 0.2706, 0.7038], ["S", "4a", 0.4261, 0.0338, 0.1248]], "relaxed_in": "r²SCAN", "starting_structure": "a calculated one from the Alexandria database"}, "ground_state": {"method": "r²SCAN", "program": "dft", "energy_above_hull_meV_per_atom": 35, "magnetic_order": "none"}, "notes_on_the_results": {"notes": ["The bands have a gap of 2.29 eV, against a gap of 2.31 eV without spin–orbit coupling.", "Within 0.3 eV of their bottom, the conduction bands have minima at Γ (one valley), at a point near k = (0.58, 0, −0.7) (2 valleys, 0.07 eV higher), at a point near k = (0.72, 0, −0.38) (2 valleys, in one spin–orbit branch, 0.13 eV higher), at a point near k = (0.72, 0, −0.38) (2 valleys, in one spin–orbit branch, 0.14 eV higher) and further off at other points. Here k is in the reciprocal axes of the conventional cell. Valleys with a barrier of under 15 meV between them count as one. Where the coupling parts the spins, a valley that is named for a point may lie beside it.", "The highest power factor is sought among the dopings of 10¹⁷ to 10²¹ per cm³ that give the coefficient the carriers' own sign, and leave the Fermi level within 0.5 eV of the gap. At 300 K its coefficient is under 100 μV/K in size, so the carriers' own conduction of heat would leave a poor thermoelectric."]}, "run_times": {"this_property": ["r²SCAN+SOC single point with band energies, 3 runs (12 atoms, 36 k-points): from 21 s (bands at 58 k-points) to 2.0 min (bands at 235 k-points) on 16 vCPUs, summing to 3.0 min.", "BoltzTraP2, band interpolation and Boltzmann transport (12 atoms, 22 bands, 308 irreducible k-points): 9 s on 4 vCPUs (AMD EPYC).", "BoltzTraP2, band interpolation and search for valleys (12 atoms, 22 bands, 308 irreducible k-points): 4 s on 4 vCPUs (AMD EPYC).", "Together these used 50 vCPU-minutes."]}}